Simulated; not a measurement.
{"formula": "ScTiRh2", "space_group": "P4/mmm", "property": "Bader charges", "method": {"name": "r²SCAN, with Bader's analysis of the density", "program": "our DFT code", "known_error": "In our tests on over 100 crystals, our DFT code's and VASP's mean charges of an element differed by 0.01 e in the median, and by about 0.3 e at most, in perchlorates, where our DFT code's match a calculation with all the electrons."}, "notes": ["A Bader charge is not an oxidation state: in a salt it's usually smaller, and in an alloy it also counts how the atoms share the space.", "Our own script averages the atoms' charges, and gives any maximum of the density on a bond between two like atoms of a non-metal or metalloid to those atoms.", "Electrons between the atoms, as in an electride, count as an atom's unless the density has a maximum there."], "values": {"mean_charges_e": {"Sc": 1.56, "Ti": 1.45, "Rh": -1.51}, "mean_basin_volumes_Å3": {"Sc": 9.6, "Ti": 10.1, "Rh": 21.4}}, "structure": {"cell": {"a": 4.501, "c": 3.083}, "sites": [["Sc", "1a", 0, 0, 0], ["Ti", "1c", 0.5, 0.5, 0], ["Rh", "2e", 0, 0.5, 0.5]], "relaxed_in": "r²SCAN", "starting_structure": "a calculated one from the Alexandria database"}, "ground_state": {"method": "r²SCAN", "program": "our DFT code", "energy_above_hull_meV_per_atom": 47, "magnetic_order": "none"}, "run_times": {"this_property": ["Our DFT code, r²SCAN single point with Bader charges (4 atoms, 3,388 k-points): 30 s on 4 vCPUs (Intel Xeon)."]}}